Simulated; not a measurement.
{"formula": "Bi14MoO24", "space_group": "P1", "property": "Pockels effect", "method": {"name": "r²SCAN perturbation theory for χ⁽²⁾, the Raman tensors, the Born charges and the vibrations at Γ, in a clamped cell at 0 K and at low optical frequency", "program": "The DFT code, with our own scripts for combining those by Veithen, Gonze and Ghosez's formula", "known_error": "The error of these figures isn't known, since our tests against measurement counted no such run."}, "notes": ["Where a cation has a lone pair, as Pb, Bi and Sn can, r²SCAN can greatly overstate the polar distortion, as it did in PbTiO₃ and Sn₂P₂S₆.", "The values leave out spin–orbit coupling.", "The remaining notes are on the crystal's structure and ground state.", "With spin–orbit coupling a gap in r²SCAN is usually too narrow, so it needn't be nearer the real one than the gap without."], "caution": "Some of these results are doubtful; see the notes after them.", "values": {"largest_r_pm_per_V": null, "largest_n3r_pm_per_V": null, "largest_n3r_over_the_permittivity_along_the_field_pm_per_V": null}, "structure": {"cell": {"a": 8.767, "b": 8.793, "c": 10.585, "alpha": 65.77, "beta": 65.8, "gamma": 89.85}, "sites": [["Bi", "1a", 0, 0, 0], ["Bi", "1a", 0.0249, 0.4947, 0.6617], ["Bi", "1a", 0.1157, 0.9342, 0.3539], ["Bi", "1a", 0.1979, 0.4081, 0.9973], ["Bi", "1a", 0.25, 0.8349, 0.6611], ["Bi", "1a", 0.3368, 0.339, 0.3229], ["Bi", "1a", 0.4061, 0.8055, 0.0034], ["Bi", "1a", 0.5345, 0.7504, 0.318], ["Bi", "1a", 0.5992, 0.2128, -0.0007], ["Bi", "1a", 0.6788, 0.7156, 0.6681], ["Bi", "1a", 0.745, 0.1459, 0.3212], ["Bi", "1a", 0.8145, 0.6225, 0.9784], ["Bi", "1a", 0.9042, 0.0591, 0.6675], ["Bi", "1a", 0.942, 0.5545, 0.3175], ["Mo", "1a", 0.4839, 0.3031, 0.6315], ["O", "1a", 0.0099, 0.8743, 0.8229], ["O", "1a", 0.0727, 0.5807, 0.816], ["O", "1a", 0.0896, 0.399, 0.4183], ["O", "1a", 0.1386, 0.7688, 0.1698], ["O", "1a", 0.1646, 0.0316, 0.5088], ["O", "1a", 0.226, 0.7328, 0.5081], ["O", "1a", 0.2713, 0.209, 0.6973], ["O", "1a", 0.2882, 0.2733, 0.1709], ["O", "1a", 0.3545, 0.6484, 0.9067], ["O", "1a", 0.4717, 0.9462, 0.1619], ["O", "1a", 0.4674, 0.6065, 0.1565], ["O", "1a", 0.4873, 0.4663, 0.6887], ["O", "1a", 0.581, 0.3951, 0.4268], ["O", "1a", 0.5886, 0.9032, 0.4164], ["O", "1a", 0.5984, 0.1497, 0.7002], ["O", "1a", 0.645, 0.2733, 0.1527], ["O", "1a", 0.711, 0.8171, 0.8247], ["O", "1a", 0.769, 0.516, 0.8177], ["O", "1a", 0.7994, 0.7841, 0.1472], ["O", "1a", 0.8468, 0.1549, 0.9057], ["O", "1a", 0.8663, 0.9766, 0.5079], ["O", "1a", 0.9229, 0.6742, 0.5084], ["O", "1a", 0.9603, 0.0917, 0.1755], ["O", "1a", 0.9832, 0.4619, 0.1449]], "relaxed_in": "r²SCAN", "starting_structure": "a calculated one from the Materials Project"}, "ground_state": {"method": "r²SCAN", "program": "dft", "energy_above_hull_meV_per_atom": 0, "magnetic_order": "none"}, "notes_on_the_results": {"notes": ["This run failed a check, so its figures are only in these notes, as calculated, and aren't given as values. The polar vibrations' springs are so weak, above all that of the one at 23 cm⁻¹, that an error of 0.06 eV/Å² in the force constants could change the result by more than a quarter. That vibration's kinetic energy is 70% O and 27% Bi.", "The electrons' response keeps r²SCAN's own gap, which is about 3.2 eV on its k-mesh, though a mesh can miss the band edges. The cell is clamped, as above its acoustic resonances, so the part that a piezoelectric strain adds is left out.", "r in pm/V, with its electrons' and its ions' parts in brackets, and x along a, y along b and z normal to both: r₃₃ = +1.62 (+0.29, +1.32), r₃₂ = −1.36 (+0.02, −1.38), r₁₁ = +1.11 (+0.06, +1.05), r₃₁ = −0.84 (−0.08, −0.77), r₅₃ = +0.64 (−0.08, +0.72), r₂₂ = −0.60 (−0.08, −0.52), and the other independent entries are smaller.", "The largest coefficient for any polarisation of the light and direction of the field is 2.44 pm/V, for light polarised at θ = 14° from z and φ = −36° from x, and a field at θ = 38° from z and φ = −123° from x. The clamped permittivity along that field is 24.7.", "Of that coefficient, taken as positive, the electrons give +0.19 pm/V and the ions +2.25. With the force constants stiffer by an assumed error of 0.06 eV/Å², the largest r would be about 2.07 pm/V. With them as much softer, it could change far more.", "The electrons' refractive index n at low frequency is 2.268 for light polarised at θ = 76° from z and φ = −97° from x; 2.272 at θ = 87° from z and φ = 172° from x; 2.291 at θ = 14° from z and φ = 69° from x (x lies along a, and z is normal to a and b). A field E changes the refractive index n by −n³rE/2.", "The product n³r reaches 29.2 pm/V, for about the same light and field as r.", "The ratio of n³r to the clamped permittivity along the field reaches 1.18 pm/V, for about the same light and field as r.", "The remaining notes are on the crystal's structure and ground state.", "The ground state's band edges weren't searched for again with spin–orbit coupling, so its gap with that may be too wide.", "Without spin–orbit coupling, a wide gap in r²SCAN of an oxide of Bi is typically within about 10% of the measured edge of absorption."]}, "run_times": {"this_property": ["r²SCAN DFPT Raman tensors and χ⁽²⁾ with their ground state (39 atoms, 2×2×2 k-mesh, 3×3×3 k-mesh for the density and further k-points of its own for the field's response): 14 min on 16 vCPUs (Intel Xeon).", "r²SCAN DFPT Γ-point phonons, permittivity and Born charges with their ground state (39 atoms, 3×3×3 k-mesh, further k-points of its own for the field's response): 16 min on 16 vCPUs (Intel Xeon).", "Together these used 8.0 vCPU-hours."]}}